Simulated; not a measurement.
{"title": "Ligand's removal by a hydrogen atom, on α-cristobalite SiO₂(101) with 4.9 single silanols per nm²: first Si(OEt)₄ binds at O–H and loses OEt as EtOH; and in this step an H atom takes the grafted group's OEt, as EtOH", "sort": "ligand's removal by a hydrogen atom", "process": "Steps of this sort occur in a plasma's half-cycle of atomic layer deposition. These molecules and this surface are one of many combinations that were calculated for comparison, and need not be a working process.", "equation": "O–Si(OEt)₃* + H → O–Si(OEt)₂* + EtOH", "notation": "A star marks what is bound to the surface. The atoms before a grafted atom count the surface's hydrogens that its ligands have taken, and it may be bonded to more. OEt is ethoxo.", "surface": "α-cristobalite SiO₂(101) with 4.9 single silanols per nm², carrying the product of O–H* + Si(OEt)₄ → O–Si(OEt)₃* + EtOH. Its Si atom is bonded to one O of the face's own", "molecules": ["Si(OEt)₄, tetraethoxysilane (TEOS)", "H, hydrogen atom", "EtOH, ethanol"], "series": [{"series": "on α-cristobalite SiO₂(101) with 4.9 single silanols per nm²: first M(OEt)₄ binds at O–H and loses OEt as EtOH; and in this step an H atom takes the grafted group's OEt, as EtOH", "what_changes": "the central atom M", "here": "Si"}, {"series": "on α-cristobalite SiO₂(101) with 4.9 single silanols per nm²: first SiL₄ binds at O–H and loses L as HL; and in this step an H atom takes the grafted group's L, as HL", "what_changes": "the ligand L", "here": "OEt"}, {"series": "on α-cristobalite SiO₂(101) with 4.9 single silanols per nm²: first a precursor of Si binds at O–H and loses OEt as EtOH; and in this step an H atom takes the grafted group's OEt, as EtOH", "what_changes": "the rest of the precursor", "here": "Si(OEt)₄"}], "method": {"slab": "The slab was cut from the bulk crystal, with two sheets of tetrahedra. Its lowest layers are held at the bulk's places, and their cut bonds are capped with H. Its top was annealed with the learned potential PET-MAD-S 1.6, and r²SCAN+rVV10 then chose among several forms. The cell has r²SCAN+rVV10's own lattice constants. For this record DFT relaxed all but the 40 held atoms of the slab's 136 (Si₃₃C₆H₃₀O₆₇), in a periodic cell of 12.86 by 12.86 Å at 99° (1.63 nm²) that is 25 Å high. Any DFT that went into making the slab beforehand, as for its lattice constants, was done in our DFT code, another plane-wave PAW code.", "dft": "Plane-wave PAW DFT in VASP 6.6.1, with a cutoff of 500 eV, the Γ point alone, Gaussian smearing of 0.01 eV and a dipole correction. Each gas is one molecule in a box, at the same cutoff. The PAW datasets are VASP's C_GW_new, H_GW, O_GW_new and Si, whose projectors are applied in real space on slabs. Structures were converged on r²SCAN+rVV10's own forces, to 0.03 eV/Å unless a doubt says otherwise, by our optimiser, in which a learned potential only chooses the next point, or for some of this step's minima by a preconditioned L-BFGS on DFT's forces alone. Each energy is then a single point from a fresh start, with its total moment held at a whole number. Where a closed shell on a slab had orbitals that polarise easily, or a narrow gap, a start with opposed moments was tried too, and a triplet if that won, if the gap was narrow or, in r²SCAN+rVV10, if one atom had filled and empty levels close together. A molecule with a small gap was tried at other total moments. Other methods began from r²SCAN+rVV10's moments, and on a slab kept an open shell's total. The lowest state is given, and that search can miss a lower one. The values in HSE06-D3(BJ), rev-vdW-DF2 and RPBE are such single points on r²SCAN+rVV10's structures, and not those methods' own minima or saddles. RPBE has no dispersion term, so can put a state that dispersion binds, as it does a large adsorbed molecule, far too high. Short launches in RPBE start each run, seed its spins, and print the charges of r²SCAN+rVV10's orbitals, which they then hold still. Their energies and forces, of which VASP can warn, aren't used.", "search": "Paths were searched with the potential PET-MAD (PET-MAD-S 1.6, learned from r²SCAN without spin), with D3(BJ) added. From 3 choices of reacting atoms it relaxed 217 poses with the bonds half made, tried to climb from 35 of them to saddles, and drove the bonds from 20 other starts, and found 4 paths, repeats included. A path, or another reaction altogether, may exist.", "zero_point_terms": "They are harmonic, from the vibrations of 13 atoms at and around the reacting bonds, with all the others held. Each is for r²SCAN+rVV10's own states, and needn't suit a method whose value is between others. DFT's are from central differences of 0.03 Å, which soften the turning of an X–H, so that a free H₂'s or HF's reads up to about 200i cm⁻¹. "}, "known_errors": ["This sort of step hasn't been checked against measurements. Where 17 of our saddles' energies from the gas were set against experiments, mostly for small molecules on silicon and metals, r²SCAN+rVV10 was off by 0.38 eV on average (70% of their mean size), and too low in 16. On the same structures the error was 0.30 eV (55%) in rev-vdW-DF2, 0.28 eV (51%) in RPBE. These checks, and any counts of repeated searches, are from calculations in our DFT code, another code. On our DFT code's structures for 81 cases, VASP's barriers and energies differed from that code's by a mean 0.016 eV in r²SCAN+rVV10 (1.4% of their mean size), by 0.009 eV or less in HSE06-D3(BJ) and RPBE (under 1%), and by 0.031 eV in rev-vdW-DF2 (3%). In the 38 quickest of 64 cases that were repeated whole, r²SCAN+rVV10's values differed by a median 0.013 eV (1%). But three of those searches ended with another path or site, and had values up to fourfold, or 1.5 eV, apart.", "In 97 random steps of this kind, searched with one potential, a second search with twice the tries found a path more than 0.1 eV lower, or one with no barrier, in 16, where barriers averaged 0.9 eV. Three slower ones hadn't ended, and neither search can find a mechanism that wasn't among its routes.", "In our DFT code, a finer k-mesh moved barriers and reaction energies by under 0.01 eV on average (under 1%), and by 0.17 eV at most.", "Energies are electronic ones, extrapolated to no smearing, with no zero-point, thermal or entropy terms and no spin–orbit coupling. They hold for this slab and coverage, and the slab's size wasn't varied for this case."], "doubts": ["Some of these results are doubtful; see the notes after them."], "reacting_bonds": {"where_the_product's_search_began": "at the ligand's O", "bonds_to_form": ["H137–O123"], "bonds_to_break": ["Si112–O123"]}, "outcome": "No path for this step was found, so the barrier is unknown. One search ended thus: “The search hadn't ended after 398 DFT calculations.” The product is the lowest that a separate search with the potential found, relaxed by DFT.", "values": [{"quantity": "barrier", "definition": "No path was found.", "eV": null}, {"quantity": "reaction energy, with further reactions"}], "notes": ["HSE06-D3(BJ)'s exact exchange is on VASP's coarser grid (PRECFOCK = Fast). "], "states": {"about": "All of these are r²SCAN+rVV10's, unless a key names another method. An atom's number is its place in the cell, and a bonded neighbour is any atom within about 1.3 times the sum of the covalent radii, which at a saddle can be a mere contact. An atom's moment is that within its Voronoi cell. A slab's gap and edges are those of the whole thin slab at its k-points, surface states and underside included, so they aren't the material's own. Where a molecule has no bound empty level, its LUMO is a state of its box. The dipole is the whole cell's, and is positive where its positive end is on top. Bader's charges are from VASP's smooth valence density, in basins that critic2 found, and in tests lay up to 0.23 e from those of our DFT code (about 6% of Si's, and 10% of H's). ", "in_order": [{"state": "the surface before the step", "is": "a minimum", "lengths_Å": {"Si112–O123": 1.63}, "bonded_neighbours_Å": {"Si112": "O115 1.61, O98 1.61, O123 1.63, O131 1.63", "O123": "C122 1.45, Si112 1.63"}, "bader_charges_e": {"Si112": 3.22, "O123": -1.39}, "gap_eV": {"r²SCAN+rVV10": 6.05, "HSE06-D3(BJ)": 7.08}, "band_edges_from_the_vacuum_eV": {"r²SCAN+rVV10": {"highest_filled": -7.14, "lowest_empty": -1.09}, "HSE06-D3(BJ)": {"highest_filled": -7.99, "lowest_empty": -0.9}}, "dipole_e_Å": 0.33}, {"state": "the arriving gas", "is": "an atom of H", "bonded_neighbours_Å": {"H137": "none"}, "bader_charges_e": {"H137": 0.0}, "moments_muB": {"molecule": 1.0, "H137": 1.0}}, {"state": "the surface after the step", "is": "a minimum", "bonded_neighbours_Å": {"Si112": "O115 1.61, O98 1.63, O131 1.63, O104 1.64"}, "bader_charges_e": {"Si112": 3.23}, "moments_muB": {"cell": 1.0, "H108": 0.96}, "gap_eV": {"r²SCAN+rVV10": 4.82, "HSE06-D3(BJ)": 6.76}, "band_edges_from_the_vacuum_eV": {"r²SCAN+rVV10": {"highest_filled": -7.24, "lowest_empty": -2.42}, "HSE06-D3(BJ)": {"highest_filled": -8.09, "lowest_empty": -1.33}}, "dipole_e_Å": 0.13, "other_bonds_since_the_reactants": "O104–Si112 formed, and O104–H108 parted"}, {"state": "the leaving gas", "is": "a molecule of C₂H₆O", "lengths_Å": {"H137–O123": 0.96}, "bonded_neighbours_Å": {"O123": "H137 0.96, C122 1.43", "H137": "O123 0.96"}, "bader_charges_e": {"O123": -1.18, "H137": 0.61}, "homo_lumo_gap_eV": {"r²SCAN+rVV10": 6.29, "HSE06-D3(BJ)": 6.94}}]}, "structures": {"about": "Positions in Å of the reacting groups and the atoms that hold them, with the vacuum along +z. The slab is periodic in its plane, so two bonded atoms may be printed a cell apart. The minima and saddles are r²SCAN+rVV10's.", "the surface before the step": "O98 1.13 11.29 13.78; O104 5.08 11.65 14.30; Si112 1.67 11.34 15.30; O115 0.49 10.93 16.31; C121 4.05 8.74 16.91; C122 2.91 9.00 15.96; O123 2.97 10.38 15.54; H124 5.01 8.98 16.44; H125 3.95 9.34 17.82; H126 4.07 7.68 17.19; H127 3.00 8.37 15.07; H128 1.95 8.82 16.44; O131 2.21 12.87 15.50", "the surface after the step": "O98 1.77 11.31 13.81; O104 4.46 11.67 14.13; Si112 2.97 11.68 14.84; O115 2.98 10.70 16.11; O131 2.64 13.20 15.35"}, "notes_on_the_results": {"doubts": ["On the surface after the step, a further molecule has come loose.", "By the surface after the step, O104–H108 parted too. The equation doesn't show that, and the energies include it."]}, "run_times": ["search for the lowest product with the learned potential PET-MAD and D3(BJ), 2 runs (137 to 145 atoms): 412 to 788 s each on 16 vCPUs (AMD EPYC).", "first guesses at the step's saddles with the learned potential PET-MAD and D3(BJ) (145 atoms): 790 s on 16 vCPUs (AMD EPYC).", "relaxations with a learned potential, and not DFT (136 atoms): 92 s on one shared H100.", "checks of the proposed structures with the learned potential PET-MAD and D3(BJ) (145 atoms): 71 s on 8 vCPUs (Intel Xeon).", "r²SCAN+rVV10 relaxation in VASP, with the learned potential PET-MAD choosing the steps (112 atoms): 765 s on 16 vCPUs (AMD EPYC).", "r²SCAN+rVV10 single point in VASP, after a rough start in RPBE, 13 runs (112 to 136 atoms): 256 to 700 s each on 32 vCPUs (AMD EPYC, Intel Xeon).", "r²SCAN+rVV10 relaxation of a molecule in VASP, with the learned potential PET-MAD choosing the steps, 4 runs (1 to 33 atoms): 104 to 3,271 s each on 8 vCPUs (AMD EPYC, Intel Xeon).", "r²SCAN+rVV10 single point of a molecule in VASP, after a rough start in RPBE, 4 runs (1 to 33 atoms): 142 to 321 s each on 8 vCPUs (AMD EPYC, Intel Xeon).", "r²SCAN+rVV10 relaxation in VASP, with the learned potential PET-MAD choosing the steps, 9 runs (128 to 136 atoms): 363 to 4,646 s each on 32 vCPUs (AMD EPYC, Intel Xeon).", "search for the step's paths with the learned potential PET-MAD and D3(BJ) (137 atoms): 6,384 s on 16 vCPUs (AMD EPYC).", "r²SCAN+rVV10 search for saddles and their ends in VASP, with the learned potential PET-MAD choosing the steps, 2 runs (137 atoms): 86,446 to 86,483 s each on 32 vCPUs (Intel Xeon).", "rev-vdW-DF2 single point of a molecule in VASP, after a rough start in RPBE, 2 runs (1 to 9 atoms): 63 s each on 8 vCPUs (AMD EPYC, Intel Xeon).", "RPBE single point of a molecule in VASP, after a rough start in RPBE, 2 runs (1 to 9 atoms): 33 to 34 s each on 8 vCPUs (AMD EPYC, Intel Xeon).", "HSE06-D3(BJ) single point of a molecule in VASP, after a rough start in RPBE, 2 runs (1 to 9 atoms): 40 to 54 s each on 8 vCPUs (AMD EPYC, Intel Xeon).", "rev-vdW-DF2 single point in VASP, after a rough start in RPBE, 4 runs (128 to 136 atoms): 255 to 610 s each on 16 vCPUs (AMD EPYC, Intel Xeon).", "RPBE single point in VASP, after a rough start in RPBE, 4 runs (128 to 136 atoms): 295 to 880 s each on 16 vCPUs (AMD EPYC).", "HSE06-D3(BJ) single point in VASP, after a rough start in RPBE, 4 runs (128 to 136 atoms): 425 to 1,306 s each on 32 vCPUs (AMD EPYC, Intel Xeon).", "r²SCAN+rVV10 force constants by finite differences in VASP, 4 runs (128 to 136 atoms): 5,499 to 9,759 s each on 32 vCPUs (AMD EPYC, Intel Xeon).", "r²SCAN+rVV10 force constants by finite differences in VASP, 2 runs (1 to 9 atoms): 332 to 2,338 s each on 8 vCPUs (AMD EPYC).", "r²SCAN+rVV10 relaxation in VASP, by a preconditioned L-BFGS, 3 runs (128 atoms): 8,131 to 12,282 s each on 32 vCPUs (AMD EPYC, Intel Xeon)."]}